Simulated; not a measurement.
{"formula": "Cs3Bi2I6Cl3", "space_group": "P-3m1", "property": "the gap in a hybrid made for molecules, with unscreened exchange at long range", "method": {"name": "a long-range corrected hybrid, starting from the crystal as relaxed in r²SCAN+rVV10", "program": "dft", "settings": {"hybrid": "CAM-B3LYP"}, "run_in": "CAM-B3LYP", "as_run": ["The DFT code calculated the crystal as relaxed in r²SCAN+rVV10, with no atom moved, in CAM-B3LYP, which has 19% exact exchange at short range and 65% at long range, with parameters fitted to molecules."], "in_general": "CAM-B3LYP (Yanai et al., 2004) and LC-ωPBE (Vydrov and Scuseria, 2006) lack a crystal's screening. Spin–orbit coupling and zero-point motion are left out. Allowing for those, in our tests CAM-B3LYP's gaps were 1 to 3 eV too wide in semiconductors and main-group oxides, and LC-ωPBE's 4 to 5, reaching 5 and 7 with partly filled d shells. CAM-B3LYP was within about 1 eV in alkali halides and alkaline-earth fluorides. The DFT code gives the levels and the moments. Our own scripts find the band edges, taking levels between the k-mesh's points from a like hybrid of shorter range.", "caveats": ["Spin–orbit coupling, which is left out, may narrow this gap. In our tests on 266 insulators with bismuth, pooled over methods from PBE and r²SCAN to hybrids and G₀W₀, it took 0.45 eV off the gap in the median, and up to 1.7."]}, "notes": ["The DFT code calculated the crystal as relaxed in r²SCAN+rVV10, with no atom moved, in CAM-B3LYP, which has 19% exact exchange at short range and 65% at long range, with parameters fitted to molecules."], "values": {"band_gap_by_CAM-B3LYP_in_eV": 5.08}, "structure": {"cell": {"a": 8.231, "c": 9.941}, "sites": [["Cs", "1a", 0, 0, 0], ["Cs", "2d", "1/3", "2/3", 0.3148], ["Bi", "2d", "1/3", "2/3", 0.8353], ["I", "6i", 0.163, 0.837, 0.67], ["Cl", "3e", 0.5, 0, 0]], "relaxed_in": "r²SCAN+rVV10", "starting_structure": "a calculated one, made by putting other elements into a structure from the Materials Project or the Crystallography Open Database and relaxing it with the learned potential PET-OMat"}, "notes_on_the_results": {"notes": ["Band gap (CAM-B3LYP): 5.08 eV, indirect, from a point near k = (0.12, 0.08, 0) to Γ. At their nearest, the two edges' k-points lie 0.15 Å⁻¹ apart. The least direct gap is 5.11 eV, at Γ. Spin–orbit coupling, which is left out, may narrow this gap. In our tests on 266 insulators with bismuth, pooled over methods from PBE and r²SCAN to hybrids and G₀W₀, it took 0.45 eV off the gap in the median, and up to 1.7. r²SCAN+rVV10's own gap is 2.26 eV, and its least direct gap is 2.29 eV. Here k is in the reciprocal axes of the conventional cell."]}, "run_times": {"this_calculation": ["CAM-B3LYP single point (14 atoms, 18 k-points): 65 s on 16 vCPUs (AMD EPYC).", "The DFT code, double-range-separated hybrid single point with band energies (14 atoms, 18 k-points, bands at 4 k-points): 2.9 min on 16 vCPUs (Intel Xeon).", "Together these used 64 vCPU-minutes."]}}